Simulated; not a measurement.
{"film": "amorphous InGaZnO₄ of low density (4.75 g/cm³)", "defect": "an oxygen vacancy", "method": "Plane-wave PAW DFT in VASP 6.6.1, with the potentials In_d, Ga_d_GW, Zn, O and H, at 450 eV, in a periodic amorphous cell of about 72 metal atoms, made self-consistent at the one k-point (¼, ¼, ¼). Each run begins with a rough one in PBEsol, which in a charged cell gives a BRMIX warning, as it starts from neutral atoms. Every run is a single point at a structure that r²SCAN relaxed in our DFT code, in a cell that a learned potential had quenched. A defect's structure is a minimum from a search about one site. It needn't be the lowest there, nor its charge the stable one. The cell has one defect for about 100 O, and a uniform background cancels any charge. Its O are matched to the perfect film's by the least movement, which also names any vacant site, and a distance from the defect is from the nearest of that site and its H. The O K edge is the absorption of X-rays by one O's 1s electron, in the dipole approximation, as the mean of three polarisations. The cell is made self-consistent, without spin, with a whole 1s electron or half of one taken from that O and from the cell, in the meta-GGA r²SCAN or LAK. With that density held, the empty levels are found at four special k-points. A line's energy is its level, plus the cost in total energy of the whole hole in the same functional, plus one constant for each method, which puts crystalline ZnO's highest peak at 537.6 eV, the median of seven published spectra, which span 1.1 eV. Lines are Gaussians, 1 eV wide at half height, and there are no vibrations or excitations of a second electron. Everything is for 528 to 548 eV. The edge is where the cross-section first reaches 0.25 Mb, the mean energy is weighted by it, and a peak is a maximum that stands out by 3% of the highest. An initial-state shift is the depth of r²SCAN's 1s level with no hole, less the mean in the perfect cell. For that, the levels of the half of the atoms that lie furthest from the defect are aligned with the perfect cell's. The O is the hydroxyl's, or at a vacancy the one within 4 Å whose level the vacancy changes most, up or down. It's compared with the O at the same site of the perfect film. A film's spectrum would be the mean over all its O. The initial-state shifts aren't corrected for the charged defect's periodic images or background. In, Ga and Zn count as bonded to O within 2.65, 2.35 and 2.5 Å, and to H within 2.45, 2.2 and 2.25, and H to O within 1.3.", "film's_making": "The film is modelled by 8 cubic, periodic and stoichiometric cells of 168 atoms, with no surface and no hydrogen of their own. A learned potential cooled each from a melt, at 10 K/ps from 1,900 to 700 K, in a swollen box that it then released, which left it less dense, with wider voids. r²SCAN relaxed the cells to zero pressure, though a cube keeps a shear stress of about 1 GPa, and aged them: it put a vacancy (neutral, and +2) or a proton at each O, or a hydride beside each metal atom, relaxed, undid that and relaxed again, and kept any form that was over 0.04 eV lower with no O–O or metal–metal bond. A wider search can still find lower ones. A sputtered or ALD film isn't made so, and its structure may differ.", "known_errors": "At three sites in r²SCAN with a whole hole, a 3×3×3 mesh in place of the four k-points changed the cross-section by 1% on average, and moved the edge and peaks by at most 0.1 eV, though a faint peak can come or go. No larger cell was tried, and no second code has repeated a spectrum.", "lab_check": "Six measured peaks of crystalline β-Ga₂O₃, In₂O₃ and Mg(OH)₂ were compared with our nearest ones. On the scale that we had fixed beforehand, from the highest peaks of ZnO and MgO, r²SCAN's with a whole hole were 1.0 eV off on average, or 30% of the peaks' spacing, which misses our bar of 15%. That matched different peaks of MgO, so after seeing the spectra we set the scale here on ZnO alone. On it the miss is 0.5 eV (15%) with a whole hole in either functional, which is no fresh test. Half a hole does as well on the oxides, but gives no separate first peak in the hydroxide. The heights weren't checked, and we found no measured spectrum of a film like these or of a defect.", "series": "O K edges: oxygen vacancies in amorphous InGaZnO₄ of low density (4.75 g/cm³)", "cell": {"name": "cell 7, site 148", "atoms_with_no_defect": "In24 Ga24 Zn24 O96", "side_Å": 13.74, "film's_density_g/cm³": 4.75}, "charge": "+2", "metals_about_the_vacant_site_in_the_perfect_film": "InGaZn", "atoms_within_4_Å_of_the_defect_or_described_below,_by_their_numbers_in_this_cell,_xyz_in_Å": "the vacant site: 0.00 0.00 0.00; O 78: 0.06 -1.63 1.73; In 17: 1.62 0.72 -1.64; Zn 52: 1.63 -0.58 1.74; O 136: 0.19 -0.31 -2.78; O 91: 1.03 -2.66 -0.88; Ga 24: -0.12 -2.96 0.49; O 164: 2.47 1.84 -0.16; O 102: 1.49 1.09 2.66; O 123: -3.28 -0.33 0.47; Ga 44: -2.87 -1.66 -0.81; O 125: -2.72 -0.27 -2.09; O 151: 3.18 -1.19 0.95; O 162: -1.94 -2.94 0.11; O 117: 2.90 -0.82 -2.10; Zn 48: -1.28 -1.66 3.11; In 23: 1.27 -2.10 -2.87; O 153: 1.31 1.96 -3.21", "about_this_form": ["A wider search in r²SCAN has since found a lower form at this site and charge.", "The film doesn't go back once this defect is undone, so its changes include a lasting rearrangement."], "O": "atom 164", "is": "the most changed O within 4 Å", "neighbours_(and_how_many_O_each_metal_has)": "Ga at 1.88 Å (4 O), In at 2.04 Å (4 O), In at 2.19 Å (4 O)", "from_the_defect_Å": 3.09, "in_the_perfect_film": "Ga at 1.86 Å (4 O), In at 2.11 Å (5 O), In at 2.14 Å (4 O)", "moved_from_there_Å": 0.22, "initial-state_shift_in_r²SCAN_eV": 0.64, "of_which_the_change_from_the_perfect_film_eV": 0.55, "absorption_in_the_perfect_film": {"cross-section_in_Mb_at_every_0.5_eV_from_528_eV": {"r²SCAN, whole hole": "0.00 0.00 0.00 0.00 0.00 0.01 0.03 0.12 0.31 0.53 0.73 0.89 0.91 0.87 0.86 0.80 0.84 0.89 0.93 0.90 0.81 0.75 0.67 0.58 0.51 0.49 0.45 0.39 0.36 0.33 0.33 0.32 0.29 0.26 0.26 0.25 0.24 0.25 0.26 0.28 0.29", "r²SCAN, half a hole": "0.00 0.00 0.00 0.00 0.00 0.02 0.07 0.18 0.30 0.45 0.61 0.76 0.83 0.85 0.84 0.81 0.92 1.06 1.15 1.11 1.05 1.05 0.92 0.78 0.73 0.69 0.60 0.53 0.48 0.45 0.44 0.38 0.34 0.33 0.31 0.29 0.28 0.29 0.30 0.30 0.30", "LAK, whole hole": "0.00 0.00 0.00 0.00 0.00 0.01 0.05 0.15 0.32 0.53 0.73 0.91 0.95 0.89 0.80 0.74 0.80 0.85 0.89 0.86 0.79 0.71 0.63 0.56 0.51 0.48 0.43 0.38 0.36 0.34 0.33 0.31 0.28 0.26 0.26 0.25 0.25 0.25 0.25 0.27 0.27"}, "peaks_in_eV_(and_Mb)": {"r²SCAN, whole hole": "533.7 (0.92), 537.1 (0.93)", "r²SCAN, half a hole": "534.7 (0.86), 537.1 (1.16)", "LAK, whole hole": "533.8 (0.96), 537.1 (0.90)"}, "edge_eV": {"r²SCAN, whole hole": 531.86, "r²SCAN, half a hole": 531.8, "LAK, whole hole": 531.82}, "mean_energy_eV": {"r²SCAN, whole hole": 538.1, "r²SCAN, half a hole": 538.46, "LAK, whole hole": 538.07}}, "absorption_with_the_defect": {"cross-section_in_Mb_at_every_0.5_eV_from_528_eV": {"r²SCAN, whole hole": "0.00 0.00 0.00 0.00 0.00 0.06 0.24 0.34 0.43 0.56 0.66 0.88 0.95 0.89 0.89 0.87 0.84 0.78 0.66 0.57 0.51 0.48 0.46 0.50 0.56 0.59 0.59 0.54 0.47 0.42 0.38 0.36 0.34 0.31 0.29 0.27 0.27 0.30 0.30 0.29 0.31", "r²SCAN, half a hole": "0.00 0.00 0.00 0.00 0.01 0.05 0.20 0.40 0.55 0.58 0.58 0.73 0.89 0.91 0.96 0.99 1.02 1.04 0.94 0.80 0.69 0.59 0.56 0.61 0.67 0.71 0.72 0.68 0.62 0.55 0.50 0.46 0.41 0.37 0.33 0.32 0.33 0.34 0.33 0.32 0.32", "LAK, whole hole": "0.00 0.00 0.00 0.00 0.02 0.15 0.31 0.32 0.41 0.50 0.66 0.88 0.95 0.92 0.83 0.78 0.79 0.74 0.64 0.56 0.50 0.46 0.45 0.49 0.56 0.59 0.57 0.51 0.44 0.41 0.39 0.36 0.32 0.30 0.29 0.27 0.28 0.29 0.28 0.28 0.29"}, "peaks_in_eV_(and_Mb)": {"r²SCAN, whole hole": "533.9 (0.95), 540.7 (0.59)", "r²SCAN, half a hole": "536.3 (1.05), 540.7 (0.72)", "LAK, whole hole": "534.1 (0.95), 540.5 (0.59)"}, "edge_eV": {"r²SCAN, whole hole": 531.02, "r²SCAN, half a hole": 531.12, "LAK, whole hole": 530.77}, "mean_energy_eV": {"r²SCAN, whole hole": 538.13, "r²SCAN, half a hole": 538.38, "LAK, whole hole": 538.08}}, "change_from_the_perfect_film_eV": {"edge": {"r²SCAN, whole hole": -0.84, "r²SCAN, half a hole": -0.68, "LAK, whole hole": -1.06}, "mean energy": {"r²SCAN, whole hole": 0.03, "r²SCAN, half a hole": -0.07, "LAK, whole hole": 0.01}}, "run_times": ["r²SCAN ground state, with core levels and field gradients, in VASP, 2 runs (167 to 168 atoms): 860 to 931 s each on 16 vCPUs (AMD EPYC).", "r²SCAN single point with a core hole, and its absorption at that density, in VASP, 2 runs (167 to 168 atoms): 2,488 to 2,969 s each on 16 vCPUs (AMD EPYC, Intel Xeon).", "r²SCAN single point with half a core hole, and its absorption at that density, in VASP, 2 runs (167 to 168 atoms): 3,172 to 3,537 s each on 16 vCPUs (AMD EPYC, Intel Xeon).", "LAK single point with a core hole, and its absorption at that density, in VASP, 2 runs (167 to 168 atoms): 2,552 to 2,961 s each on 16 vCPUs (Intel Xeon).", "LAK ground state, with core levels and field gradients, in VASP, 2 runs (167 to 168 atoms): 1,166 to 1,372 s each on 16 vCPUs (AMD EPYC, Intel Xeon)."]}